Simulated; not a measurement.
{"material": "Pt(001) on LiYF₄(101) (scheelite structure)", "family": "metal films on oxides and halides", "design": {"metal": "Pt(001)", "substrate": "LiYF4(101)"}, "interface": "Pt(001) on LiYF₄(101) (scheelite structure)", "metal_structure": "fcc", "model": "A clean film on a clean face, at 0 K. It is strained to a common cell with at least six of its atoms to a layer, and never to a smaller one or a multiple of that, even where the two lattices match, so it usually meets the face at many different sites. The work of adhesion is the work to part them, or twice the metal's surface energy if that is less. The contact angle follows from it by the Young–Dupré equation.", "method": "r²SCAN+rVV10 with PAW at 450 eV, in the DFT code. The learned potential PET-MAD searched for the face's reconstruction and the film's placing, and DFT relaxed the lowest that it found, with the ceramic's lower half held and the film's outer layers rigid. There is no dipole correction. Each material's crystal and surface energy, and an insulator's band edges, were calculated once beforehand, and aren't among this design's timed runs.", "check_against_measurements": {"summary": "The work of adhesion was compared with published wetting, mostly read at second hand (Harding 1970, Ogino 1973, Li 1992, Gladkikh 2015, and others). Nearly all is of liquid drops, whose works were divided by 0.78, the median ratio of the liquids' measured tensions to the calculated surface energies. On 46 pairs, changes were 0.73 J/m² off, against 0.84 for predicting none, but changes of substrate alone were no better than predicting none, and Fe, Co and Ni on silica came out about 1 J/m² too low. So the least change is supported only for a change of metal. A single contact angle, fitted to all pairs, does better, at 0.60. Pairs that reacted in the laboratory were left out, though some are allowed here, such as Ti on MgO. The angle was not scored, and the height and the barrier are unchecked. Three pairs that were found later, on Y₂O₃ and BaTiO₃, were missed by 0.4 to 0.6 J/m², and leave those figures nearly as they are. Only 16 of the listed crystals were compared, so the rest are unchecked, as are films of Sb, Bi and compounds.", "properties": {"work of adhesion": {"bar": "missed, with an error in a change of 0.73 J/m² where at most 0.45 was allowed, and 73% of signs right where 80% were needed", "least_change_taken_as_resolved": "0.8 J/m²"}}, "failed": {"a work of adhesion's change between two substrates": "an error in a change of 0.68 J/m², against a bar of 0.45 and 0.60 for predicting no change"}}, "work_of_adhesion_J_per_m2": 0.54, "work_to_part_J_per_m2": 0.54, "work_to_part_before_sides_relax_J_per_m2": 0.66, "work_to_part_by_PET_MAD_J_per_m2": 0.23, "given_back_as_sides_relax_J_per_m2": {"film": 0.04, "ceramic": 0.07}, "contact_angle_degrees": 142, "metal_surface_energy_J_per_m2": 2.5, "ceramic_surface_energy_mean_of_both_faces_J_per_m2": 0.81, "first_layer_above_highest_ceramic_atom_angstrom": 2.08, "first_layer_to_nearest_ceramic_atom": {"Pt–F": {"least_angstrom": 2.2, "mean_angstrom": 3.0, "film_atoms": 12, "film_atoms_near_the_least": 2, "near_means_within_angstrom": 0.35}, "Pt–Li": {"least_angstrom": 2.72, "mean_angstrom": 3.32, "film_atoms": 12, "film_atoms_near_the_least": 4, "near_means_within_angstrom": 0.35}, "Pt–Y": {"least_angstrom": 3.58, "mean_angstrom": 4.2, "film_atoms": 12, "film_atoms_near_the_least": 5, "near_means_within_angstrom": 0.35}}, "in_the_top_angstrom_of_a_cell_of_the_bare_face": "2 F and 1 Li", "area_angstrom2": 91.4, "film_principal_strains": [0.0516, -0.0605], "angle_as_laid_between_film_shortest_in_plane_bond_and_face_shortest_repeat_degrees": 42.7, "k_mesh": [4, 2, 1], "electron_barrier_with_HSE06_edges_eV": 5.21, "ceramic_HSE06_gap_on_its_mesh_eV": 10.41, "barrier_range_over_the_middle_atoms_eV": 0.45, "barrier_definition": "The bulk's HSE06 conduction edge, lined up on the electrostatic potential at the slab's middle atoms, less the slab's r²SCAN+rVV10 Fermi level. The range is the span of those atoms' line-ups. That span is between single sites of a thin, relaxed slab, and isn't the mean's error. In 173 test designs the innermost atoms alone moved the mean by at most about 0.25 eV.", "bulk_HSE06_and_r2SCAN_edges_seconds_on_16_CPUs": 134, "crystals": ["LiYF₄ is indexed in I41/a, with a = 5.135 Å, c = 10.692 Å, as DFT relaxed it. It started from the Crystallography Open Database's entry 2001129, which PET-MAD relaxed first."], "structure_relaxed_by_PET_MAD": {"cell_angstrom": [[-4.423, 4.712, 0.0], [-10.542, -9.424, 0.0], [0.0, 0.0, 27.743]], "elements": ["F", "F", "F", "Li", "Li", "Li", "F", "F", "F", "F", "F", "F", "F", "F", "F", "Y", "Y", "Y", "Y", "Y", "Y", "F", "F", "F", "F", "F", "F", "F", "F", "F", "Li", "Li", "Li", "F", "F", "F", "F", "F", "F", "Li", "Li", "Li", "F", "F", "F", "F", "F", "F", "F", "F", "F", "Y", "Y", "Y", "Y", "Y", "Y", "F", "F", "F", "F", "F", "F", "F", "F", "F", "Li", "Li", "Li", "F", "F", "F", "Pt", "Pt", "Pt", "Pt", "Pt", "Pt", "Pt", "Pt", "Pt", "Pt", "Pt", "Pt", "Pt", "Pt", "Pt", "Pt", "Pt", "Pt", "Pt", "Pt", "Pt", "Pt", "Pt", "Pt", "Pt", "Pt", "Pt", "Pt", "Pt", "Pt", "Pt", "Pt", "Pt", "Pt", "Pt", "Pt", "Pt", "Pt", "Pt", "Pt", "Pt", "Pt", "Pt", "Pt", "Pt", "Pt", "Pt", "Pt"], "positions_angstrom": [[-7.404, -1.295, 5.5], [-9.444, -6.007, 5.5], [-5.364, 3.417, 5.5], [-7.94, -5.251, 6.134], [-14.402, -5.251, 6.134], [-5.9, -0.539, 6.134], [-11.402, -4.391, 6.428], [-2.9, 0.321, 6.428], [-4.94, -4.391, 6.428], [-11.084, -1.735, 6.702], [-13.123, -6.447, 6.702], [-4.621, -1.735, 6.702], [-9.607, -8.333, 6.956], [-5.528, 1.091, 6.956], [-7.568, -3.621, 6.956], [-8.837, -1.708, 7.017], [-10.877, -6.42, 7.017], [-2.375, -1.708, 7.017], [-12.082, -3.192, 8.127], [-3.58, 1.52, 8.127], [-5.619, -3.192, 8.127], [-8.958, -6.012, 8.118], [-4.878, 3.411, 8.118], [-6.918, -1.301, 8.118], [-9.811, -3.22, 8.408], [-11.851, -7.932, 8.408], [-7.771, 1.492, 8.408], [-9.506, -0.545, 8.845], [-11.546, -5.257, 8.845], [-3.044, -0.545, 8.845], [-8.845, -4.564, 9.305], [-0.343, 0.148, 9.305], [-6.805, 0.148, 9.305], [-13.686, -3.702, 9.685], [-5.184, 1.01, 9.685], [-7.224, -3.702, 9.685], [-11.649, -2.139, 10.104], [-3.141, 2.589, 10.097], [-5.193, -2.158, 10.118], [-9.986, -1.357, 10.471], [-12.025, -6.045, 10.464], [-3.549, -1.316, 10.466], [-7.326, -0.633, 10.946], [-9.321, -5.337, 10.986], [-0.838, -0.585, 10.964], [-9.071, -2.675, 11.444], [-11.115, -7.359, 11.432], [-7.023, 2.062, 11.359], [-11.863, -4.526, 11.555], [-3.364, 0.197, 11.59], [-5.443, -4.574, 11.648], [-8.811, -7.428, 11.664], [-4.726, 2.047, 11.632], [-6.793, -2.72, 11.666], [-10.054, -4.216, 12.828], [-1.53, 0.553, 12.806], [-7.943, 0.557, 12.754], [-11.328, -2.33, 12.904], [-2.864, 2.389, 12.943], [-4.862, -2.332, 12.88], [-9.831, -8.908, 13.04], [-5.711, 0.551, 12.974], [-7.782, -4.159, 13.109], [-7.395, -1.465, 13.407], [-9.486, -6.241, 13.43], [-5.476, 3.213, 13.375], [-6.68, -5.465, 13.793], [-13.327, -5.482, 13.969], [-4.81, -0.764, 13.842], [-11.661, -4.774, 14.204], [-3.159, -0.033, 14.248], [-9.462, -0.016, 14.268], [-12.446, 2.43, 16.363], [-11.518, -0.206, 16.43], [-10.591, -2.851, 16.346], [-14.06, -0.844, 16.362], [-13.12, -3.66, 16.424], [-16.548, -1.827, 16.357], [-15.63, -4.384, 16.294], [-19.139, -2.25, 16.302], [-17.934, -5.673, 16.216], [-16.998, -8.232, 16.191], [-20.553, -6.002, 16.362], [-9.072, 0.876, 16.251], [-7.323, -0.352, 18.273], [-10.775, 1.607, 18.352], [-9.792, -1.141, 18.284], [-13.289, 0.826, 18.334], [-12.312, -1.926, 18.334], [-15.782, 0.036, 18.295], [-14.817, -2.701, 18.313], [-13.852, -5.457, 18.329], [-17.319, -3.518, 18.262], [-16.356, -6.244, 18.311], [-19.784, -4.27, 18.282], [-18.817, -7.081, 18.272], [-12.511, 2.587, 20.28], [-11.547, -0.162, 20.28], [-10.583, -2.91, 20.28], [-14.041, -0.947, 20.28], [-13.077, -3.696, 20.28], [-16.535, -1.732, 20.28], [-15.571, -4.481, 20.28], [-19.029, -2.518, 20.28], [-18.065, -5.266, 20.28], [-17.101, -8.015, 20.28], [-20.559, -6.052, 20.28], [-9.053, 0.624, 20.28], [-7.324, -0.358, 22.243], [-10.782, 1.605, 22.243], [-9.818, -1.144, 22.243], [-13.276, 0.82, 22.243], [-12.312, -1.929, 22.243], [-15.77, 0.034, 22.243], [-14.806, -2.714, 22.243], [-13.842, -5.463, 22.243], [-17.3, -3.499, 22.243], [-16.336, -6.248, 22.243], [-19.794, -4.285, 22.243], [-18.83, -7.033, 22.243]]}, "structure_relaxed_by_DFT": {"cell_angstrom": [[-4.423, 4.712, 0.0], [-10.542, -9.424, 0.0], [0.0, 0.0, 27.743]], "elements": ["F", "F", "F", "Li", "Li", "Li", "F", "F", "F", "F", "F", "F", "F", "F", "F", "Y", "Y", "Y", "Y", "Y", "Y", "F", "F", "F", "F", "F", "F", "F", "F", "F", "Li", "Li", "Li", "F", "F", "F", "F", "F", "F", "Li", "Li", "Li", "F", "F", "F", "F", "F", "F", "F", "F", "F", "Y", "Y", "Y", "Y", "Y", "Y", "F", "F", "F", "F", "F", "F", "F", "F", "F", "Li", "Li", "Li", "F", "F", "F", "Pt", "Pt", "Pt", "Pt", "Pt", "Pt", "Pt", "Pt", "Pt", "Pt", "Pt", "Pt", "Pt", "Pt", "Pt", "Pt", "Pt", "Pt", "Pt", "Pt", "Pt", "Pt", "Pt", "Pt", "Pt", "Pt", "Pt", "Pt", "Pt", "Pt", "Pt", "Pt", "Pt", "Pt", "Pt", "Pt", "Pt", "Pt", "Pt", "Pt", "Pt", "Pt", "Pt", "Pt", "Pt", "Pt", "Pt", "Pt"], "positions_angstrom": [[-7.404, -1.295, 5.5], [-9.444, -6.007, 5.5], [-5.364, 3.417, 5.5], [-7.94, -5.251, 6.134], [-14.402, -5.251, 6.134], [-5.9, -0.539, 6.134], [-11.402, -4.391, 6.428], [-2.9, 0.321, 6.428], [-4.94, -4.391, 6.428], [-11.084, -1.735, 6.702], [-13.123, -6.447, 6.702], [-4.621, -1.735, 6.702], [-9.607, -8.333, 6.956], [-5.528, 1.091, 6.956], [-7.568, -3.621, 6.956], [-8.837, -1.708, 7.017], [-10.877, -6.42, 7.017], [-2.375, -1.708, 7.017], [-12.082, -3.192, 8.127], [-3.58, 1.52, 8.127], [-5.619, -3.192, 8.127], [-8.958, -6.012, 8.118], [-4.878, 3.411, 8.118], [-6.918, -1.301, 8.118], [-9.811, -3.22, 8.408], [-11.851, -7.932, 8.408], [-7.771, 1.492, 8.408], [-9.506, -0.545, 8.845], [-11.546, -5.257, 8.845], [-3.044, -0.545, 8.845], [-8.845, -4.564, 9.305], [-0.343, 0.148, 9.305], [-6.805, 0.148, 9.305], [-13.686, -3.702, 9.685], [-5.184, 1.01, 9.685], [-7.224, -3.702, 9.685], [-11.654, -2.133, 10.092], [-3.147, 2.588, 10.092], [-5.194, -2.162, 10.112], [-9.995, -1.369, 10.464], [-12.027, -6.048, 10.459], [-3.56, -1.308, 10.467], [-7.331, -0.644, 10.92], [-9.321, -5.35, 10.972], [-0.848, -0.581, 10.955], [-9.072, -2.688, 11.427], [-11.116, -7.348, 11.446], [-7.029, 2.06, 11.34], [-11.855, -4.518, 11.516], [-3.377, 0.196, 11.586], [-5.455, -4.586, 11.626], [-8.804, -7.432, 11.661], [-4.737, 2.05, 11.625], [-6.797, -2.726, 11.655], [-10.051, -4.229, 12.802], [-1.54, 0.56, 12.808], [-7.957, 0.551, 12.712], [-11.315, -2.334, 12.874], [-2.881, 2.391, 12.9], [-4.863, -2.329, 12.842], [-9.833, -8.921, 12.998], [-5.73, 0.55, 12.958], [-7.769, -4.177, 13.07], [-7.405, -1.468, 13.371], [-9.455, -6.239, 13.418], [-5.488, 3.216, 13.354], [-6.667, -5.474, 13.774], [-13.336, -5.494, 13.903], [-4.824, -0.769, 13.802], [-11.682, -4.813, 14.112], [-3.2, -0.024, 14.219], [-9.443, 0.009, 14.232], [-12.439, 2.414, 16.334], [-11.543, -0.218, 16.405], [-10.58, -2.855, 16.318], [-14.069, -0.893, 16.36], [-13.094, -3.647, 16.397], [-16.537, -1.837, 16.329], [-15.596, -4.387, 16.261], [-19.116, -2.254, 16.28], [-17.941, -5.583, 16.237], [-17.024, -8.154, 16.242], [-20.566, -5.986, 16.361], [-9.102, 0.868, 16.259], [-7.333, -0.358, 18.229], [-10.776, 1.598, 18.309], [-9.791, -1.132, 18.24], [-13.294, 0.824, 18.294], [-12.305, -1.936, 18.298], [-15.785, 0.028, 18.254], [-14.827, -2.706, 18.282], [-13.854, -5.454, 18.279], [-17.323, -3.533, 18.223], [-16.352, -6.244, 18.273], [-19.784, -4.262, 18.237], [-18.82, -7.06, 18.268], [-12.518, 2.584, 20.208], [-11.554, -0.164, 20.208], [-10.59, -2.913, 20.208], [-14.048, -0.95, 20.208], [-13.084, -3.698, 20.208], [-16.542, -1.735, 20.208], [-15.578, -4.484, 20.208], [-19.036, -2.52, 20.208], [-18.072, -5.269, 20.208], [-17.108, -8.017, 20.208], [-20.566, -6.054, 20.208], [-9.06, 0.621, 20.208], [-7.331, -0.36, 22.17], [-10.789, 1.603, 22.17], [-9.825, -1.146, 22.17], [-13.283, 0.818, 22.17], [-12.319, -1.931, 22.17], [-15.777, 0.032, 22.17], [-14.813, -2.716, 22.17], [-13.849, -5.465, 22.17], [-17.307, -3.502, 22.17], [-16.343, -6.25, 22.17], [-19.801, -4.287, 22.17], [-18.837, -7.036, 22.17]]}, "run_times": ["search of a film's placings with PET-MAD (120 atoms): 121 s on 16 vCPUs (AMD EPYC).", "r²SCAN+rVV10 relaxation of a slab, 5 runs (48 to 120 atoms): 53 to 520 s each on 16 vCPUs (AMD EPYC, Intel Xeon).", "r²SCAN+rVV10 levels of a slab (120 atoms): 66 s on 16 vCPUs (AMD EPYC)."]}